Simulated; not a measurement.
{"formula": "La6Ru2Sn", "space_group": "C2/m", "property": "plasma frequency and Fermi velocity", "method": {"name": "r²SCAN", "program": "The DFT code and BoltzTraP2 26.3.1", "known_error": "In our tests on 28 metals, its plasma frequencies missed the measured ones by 13% in the median and were mostly too high, most of all in the magnets Fe and FeSn, at 1.7 and 2.6 times the measured."}, "notes": ["BoltzTraP2 interpolated the bands from 1643 irreducible k-points. The sums over the Fermi surface are at 300 K, without spin–orbit coupling. The plasma frequency is Drude's, unscreened. All electrons are taken to have one mean free path λ, which isn't calculated. Correlations that make electrons heavier are left out."], "structure": {"cell": {"a": 11.306, "b": 4.998, "c": 9.435, "beta": 96.1}, "sites": [["La", "4i", 0.0967, 0, 0.3621], ["La", "4i", 0.297, 0, 0.8881], ["La", "4i", 0.3961, 0, 0.3208], ["Ru", "4i", 0.2605, 0, 0.6279], ["Sn", "2a", 0, 0, 0]], "relaxed_in": "r²SCAN", "starting_structure": "a calculated one from the Alexandria database"}, "values": {"plasma_frequency_eV": 2.66, "rms_fermi_velocity_1e5_m_per_s": 3.2, "resistivity_times_mean_free_path_1e-16_ohm_m2": 23.7, "lowest_plasma_frequency_eV": 2.32, "highest_plasma_frequency_eV": 2.96, "resistivity_times_mean_free_path_along_best_axis_1e-16_ohm_m2": 19.8, "resistivity_times_mean_free_path_along_worst_axis_1e-16_ohm_m2": 29.7}, "ground_state": {"method": "r²SCAN", "program": "dft", "energy_above_hull_meV_per_atom": 77, "magnetic_order": "none"}, "notes_on_the_results": {"notes": ["The plasma frequency is 2.96 eV at 3° from [101], 2.67 along b and 2.32 at 14° from [10−1], with a root mean square of 2.66. On their own k-mesh, these sums have 0.78 states per eV and atom at the Fermi level.", "The resistivity times λ is 19.8 × 10⁻¹⁶ Ω m² at 9° from [101], 23.6 along b and 29.7 at 19° from [10−1], with a harmonic mean of 23.7."]}, "run_times": {"this_property": ["r²SCAN single point with band energies, 7 runs (9 atoms, 200 k-points): from 14 s (bands at 85 k-points) to 41 s (bands at 1,643 k-points) on 16 vCPUs (AMD EPYC), summing to 3.7 min.", "BoltzTraP2, band interpolation and Boltzmann transport, 4 runs (9 atoms, 6 bands): from 3 s (85 irreducible k-points) to 11 s (1,643 irreducible k-points) on 4 vCPUs (Intel Xeon), summing to 20 s.", "Together these used 61 vCPU-minutes."]}}